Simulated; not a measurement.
{"formula": "Ba4PtAg", "space_group": "C2/c", "property": "orbital make-up of the electronic states", "method": {"name": "r²SCAN+rVV10, with Löwdin's projections of the states", "program": "our DFT code", "known_error": "In our tests on 61 crystals, our DFT code and VASP agreed within 0.05 eV on a centre and 1 point on a share nine times in ten, but another choice of orbitals often changes a share by 10 to 60% of itself, and typically moves a centre by 0.1 eV, or by 0.3 for an early metal's d and 0.7 for a metal's p."}, "notes": ["Our DFT code projects the states on free atoms' orbitals, made orthogonal by Löwdin's method, and our own script averages over energy, so counts and shares are approximate.", "The values leave out spin–orbit coupling."], "caution": "Some of these results are doubtful; see the notes after them.", "values": {"filled_shells": null, "shares_at_the_fermi_level_percent": null}, "structure": {"cell": {"a": 9.459, "b": 18.255, "c": 7.968, "beta": 125.57}, "sites": [["Ba", "8f", 0.2314, 0.1852, 0.2436], ["Ba", "8f", 0.2315, 0.0537, 0.7319], ["Pt", "4e", 0, 0.0688, 0.25], ["Ag", "4e", 0, 0.5711, 0.25]], "relaxed_in": "r²SCAN+rVV10", "starting_structure": "a calculated one from the Alexandria database"}, "ground_state": {"method": "r²SCAN+rVV10", "program": "our DFT code", "energy_above_hull_meV_per_atom": 65, "magnetic_order": "ferromagnetic", "kind_of_order_is_decided_in_this_method": false}, "notes_on_the_results": {"notes": ["A run for this analysis departs from the ground state's: a moment differs by 0.40 μB. So one of the two isn't converged, or they are in different states. For that reason its figures, which follow, don't count as the crystal's values. Filled states per atom, of the shells that this analysis covers, with their centre, and in brackets their mean energies around the 10% and the 90% mark: Ba 5p, 6.0 electrons at −14.39 eV (−14.71 to −14.06); Pt 5d, 9.5 electrons at −3.09 eV (−3.25 to −2.93); Ag 4d, 9.9 electrons at −5.22 eV (−5.27 to −5.15). Energies are from the Fermi level, and states are counted down to −12 eV, or −17 for Ba 5p. A shell may have gaps between its marks, and a little weight in a distant band can pull either one far out.", "A run for this analysis departs from the ground state's: a moment differs by 0.40 μB. So one of the two isn't converged, or they are in different states. For that reason its figures, which follow, don't count as the crystal's values. States at the Fermi level, per eV and per atom of each element: Ba 5d 0.800, Pt 5d 0.051 and Ag 4d 0.014. So the states there are 67% Ba 5d, 1% Pt 5d and 31% in other orbitals. The d shell of Ba is wide enough to take in part of its neighbours' states, so its share can be too high. All the states, of both spins, per eV and atom: 0.791 at the Fermi level. Below it they average 0.754 over 0.3 eV and 0.553 over 1.5 eV, and above it 0.853 and 1.392. Within 1.5 eV of the Fermi level, and averaged over about 0.1 eV, that density is highest (1.97) at +0.95 eV. It is lowest (0.092) at the lower end of that range.", "The remaining notes are on the crystal's structure and ground state.", "The magnetic order is undecided, since no order with opposed spins was tried. DFT often gives a metal weak moments that the real one lacks, so this one's may not be real."]}, "run_times": {"this_property": ["Our DFT code, r²SCAN+rVV10 single point with density of states, 4 runs (12 atoms, 10×10×10 k-mesh for the density of states, spin-polarised): from 13 min to 25 min (both of those: 8×8×8 k-mesh) on 16 vCPUs (AMD EPYC), summing to 69 min.", "Of these, the runs added for the analysis of the shells (methods run: r²SCAN+rVV10) used 11 vCPU-hours.", "Of these, the runs added for the analysis of the Fermi level (methods run: r²SCAN+rVV10) used 7.7 vCPU-hours.", "A calculation may also rest on runs that weren't added for it."]}}